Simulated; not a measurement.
{"formula": "Ba2MgWO6", "space_group": "Fm-3m", "property": "the optical frequencies, with the atoms that move in each", "method": {"name": "lattice dynamics at Γ, starting from the crystal as relaxed in r²SCAN", "program": "our DFT code", "run_in": "r²SCAN", "as_run": ["Our DFT code calculated the vibrations at Γ by perturbation theory in r²SCAN, for the relaxed crystal."], "in_general": "The harmonic frequencies at the zone centre of the primitive cell are calculated in the ground state's own method and magnetic order, for a metal or an insulator. They leave out the longitudinal shift, anharmonicity and the rest of the zone, so they can't show that a crystal is stable. Against 15 or more crystals' measurements, r²SCAN's and HSE06's highest frequency was typically 2 or 3% off, more if soft. Our DFT code gives the force constants, or VASP the forces on displaced atoms, from which our own scripts take them. The scripts impose the crystal's symmetry and the acoustic sum rule, and find the modes."}, "notes": ["Our DFT code calculated the vibrations at Γ by perturbation theory in r²SCAN, for the relaxed crystal."], "structure": {"cell": {"a": 8.113}, "sites": [["Ba", "8c", 0.25, 0.25, 0.25], ["Mg", "4a", 0, 0, 0], ["W", "4b", 0.5, 0.5, 0.5], ["O", "24e", 0.262, 0, 0]], "relaxed_in": "r²SCAN", "starting_structure": "a measured one from the Crystallography Open Database"}, "values": {"lowest_optical_vibration_at_Γ_in_cm⁻¹": 122, "highest_vibration_at_Γ_without_the_longitudinal_shift_in_cm⁻¹": 811}, "notes_on_the_results": {"notes": ["Optical vibrations at Γ in cm⁻¹, each with the element that has the largest share of its kinetic energy: 122 (×3, 100% Ba), 137 (×3, 52% Ba), 145 (×3, 100% O), 271 (×3, 100% O), 285 (×3, 51% Mg), 326 (×3, 43% Mg), 441 (×3, 100% O), 556 (×2, 100% O), 591 (×3, 96% O), 811 (100% O). In a polar crystal these are the transverse frequencies.", "Each element's frequency in cm⁻¹, if one of its atoms moved in every primitive cell, all in step, with the other atoms held, as a root mean square over sites and directions: Ba 112, Mg 300, W 231 and O 432. The root mean square of all the frequencies at Γ, with the three acoustic ones as zero, is 359 cm⁻¹."]}, "run_times": {"this_calculation": ["Our DFT code, r²SCAN DFPT Γ-point phonons with their ground state (10 atoms, 4×4×4 k-mesh): 77 s on 4 vCPUs (AMD EPYC)."]}}